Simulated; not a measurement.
{"formula": "SrRhOsO6", "space_group": "P312", "property": "refractive index and optical absorption", "method": {"name": "r²SCAN by independent particles, moved to HSE06's gap, without excitons, local fields, phonons or spin–orbit coupling", "program": "dft", "known_error": "We have no test on magnets, and in our tests on 54 other crystals with direct gaps over 1.2 eV, it missed the refractive index measured below the gap by 3% on average."}, "notes": ["Spin–orbit coupling, which is left out, may change the gap and this spectrum.", "The onsets share the error of HSE06's gap. In our one test on a magnet of a 4d or 5d metal HSE06's gap was about 2 eV wider than the measured one, and in 44 magnetic insulators of 3d metals it missed by 0.7 eV on average.", "The remaining notes are on the crystal's structure and ground state.", "The ground state's two gaps alone don't show whether spin–orbit coupling has inverted the bands.", "With spin–orbit coupling a gap in r²SCAN is usually too narrow, unless the bands are inverted, so it needn't be nearer the real one than the gap without.", "The magnetic orders were compared without spin–orbit coupling, which is strong on Os, and can change which is lowest.", "r²SCAN can choose the wrong magnetic order, or give one to a crystal that really has none."], "caution": "Some of these results are doubtful; see the notes after them.", "values": {"refractive_index_at_long_wavelengths": 3.1, "electronic_permittivity": 9.59, "refractive_index_at_589_nm": 3.22, "refractive_index_at_589_nm_by_polarisation": {"across c": 3.67, "along c": 2.14}, "birefringence_at_long_wavelengths": 1.084, "birefringence_at_589_nm": 1.532, "abbe_number": null, "onset_of_direct_absorption_at_1_per_μm_eV": 1.39, "onset_above_band_gap_eV": 0.31, "onset_of_direct_absorption_at_10_per_μm_eV": 1.53, "direct_absorption_at_589_nm_per_μm": 39, "efficiency_of_an_ideal_solar_cell_0.5_μm_thick_by_direct_absorption_percent": 25.1}, "structure": {"cell": {"a": 5.259, "c": 5.188}, "sites": [["Sr", "1a", 0, 0, 0], ["Rh", "1d", "1/3", "2/3", 0.5], ["Os", "1f", "2/3", "1/3", 0.5], ["O", "6l", 0.3905, 0.0122, 0.2976]], "relaxed_in": "r²SCAN", "starting_structure": "a calculated one from the Alexandria database"}, "ground_state": {"method": "r²SCAN", "program": "dft", "energy_above_hull_meV_per_atom": 13, "magnetic_order": "antiferromagnetic"}, "notes_on_the_results": {"notes": ["Every transition is moved up by 0.84 eV, which makes the least direct gap 1.21 eV, as in HSE06. The band gap in HSE06 is 1.07 eV, and without phonons nothing is absorbed between the two.", "The transition across r²SCAN's least direct gap is forbidden or nearly so: its Kane energy 2|p|²/m is under 0.01 eV. The first transition at that point whose mean Kane energy is 1 eV or more lies 2.85 eV higher.", "Some polarisation reaches 1 per μm at 1.38 eV, and at 1.49 eV all of them do, a spread of 0.12 eV. By axis, it is first reached at 1.38 eV across c and 1.49 eV along c.", "Up to 8 eV, the mean ε₂, smoothed by 0.1 eV, has peaks of 17 at 1.9 eV, 5.5 at 4.4 eV and 5.7 at 6.1 eV.", "Light of 589 nm lies above the direct gap, so the index there is the real part of a complex one, which we haven't tested and which can change fast with the wavelength. The mean index doesn't rise from 656 nm to 486, where it is 4.35 and 0.93, so it has no Abbe number.", "Sunlight (AM1.5G) offers 44.8 mA/cm² above the band gap of 1.07 eV, of which a film 500 nm thick on a mirror, with no reflection at its front, absorbs 35.2 by direct transitions. With only the radiative loss of a perfect absorber with that gap, a film's efficiency would be 25.1%. That is as uncertain as the absorption near the edge.", "The shift exceeds the gap that it corrects, so the strength of the absorption near the edge is uncertain. Where that absorption is strong, the index is uncertain too, even at long wavelengths. In a magnet one shift for all transitions is crude, and those within an ion's own shell, which colour many such crystals, are missing. If p, d or f levels of Os form a band edge, spin–orbit coupling mixes them, which can brighten a weak or forbidden transition, though not one that parity forbids, and can shrink the spread between polarisations.", "HSE06 can hold up moments and open a false gap in a compound of a 4d or 5d metal that is really a metal, as many ruthenates and molybdates are.", "The remaining notes are on the crystal's structure and ground state.", "Without a U, the gap in r²SCAN of a compound with moments on an open d shell can be several times too narrow."]}, "run_times": {"this_property": ["HSE06 single point with band energies (18 atoms, 32 k-points, bands at 3 k-points, spin-polarised): 1.7 min on 16 vCPUs (Intel Xeon).", "r²SCAN single point with independent-particle optics (18 atoms, 196 k-points, 163 bands, k·p interpolation between the k-points, spin-polarised): 2.6 min on 16 vCPUs (Intel Xeon).", "r²SCAN single point with independent-particle optics (18 atoms, 196 k-points, 1 k-point for the optics, 52 empty bands, spin-polarised): 15 s on 16 vCPUs (AMD EPYC).", "Together these used 73 vCPU-minutes."]}}